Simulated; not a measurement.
{"property": "capture of carriers at a defect's level", "host": "wurtzite GaN", "formula": "GaN", "space_group": "P6_3mc", "defect": "Zn on a site of Ga next to a vacancy of Ga", "symbol": "Zn_Ga–v_Ga", "level": "(0/-1)", "method": "Every value is calculated by DFT, and not measured, in our plane-wave PAW DFT code. Each is under its method's name: the screened hybrid HSE06; DD-r²SCAN, which is r²SCAN with a share of 1/ε∞ = 0.184 of unscreened exact exchange; the middle-range hybrid HISS; or plain r²SCAN, whose gap is too narrow. The cell has 156 sites, on r²SCAN's lattice, with one mean-value k-point and smooth cutoffs centred on 480 eV (HSE06 and HISS) and 510 eV (DD-r²SCAN and r²SCAN). Each charge's start came from a search of many sites, shapes and spins in r²SCAN and HSE06, on an earlier build. HSE06 relaxed those starts. To find two states that a downhill path joins, one charge's structure is then given the other charge and relaxed. Each method relaxed both states at those spins, and followed each along the line through the minima, with closed shells kept unpolarised. Lower electronic states were searched for at both minima's structures, and not at the other points. The points take a looser SCF tolerance than the default, which moved a test's energy by under 0.2 meV. Where the carrier leaves its orbital on the defect, the difference of the two curves is extended as a straight line. Levels have Kumagai and Oba's correction (Phys. Rev. B 89, 195205), and count from that method's own band edges. The ions beyond the cell are added, as a second vibration that a point charge displaces, to the relaxation energies, Huang–Rhys factors, light, barriers and cross-sections. Cross-sections follow Alkauskas, Yan and Van de Walle (Phys. Rev. B 90, 075202), on each method's anharmonic curves. All take HSE06's electron–phonon coupling with the bands within 26 meV of the edge, uncorrected for the cell's charge, and a point charge's Sommerfeld factor at HSE06's harmonic mean mass. That analysis is by our own code. There is no spin–orbit coupling, dispersion term, vibrational entropy or narrowing of the gap by vibrations.", "lab_check": {"result": "This kind missed most of the marks that were set before it was compared with measurements. Only its levels passed. The figures are HSE06's, mostly for Si, Ge and GaN, and no gate oxide or silicon nitride was checked.", "levels": "Passed in HSE06 and DD-r²SCAN, and missed in the other two. 55 of 57 were found, and missed by 0.13 eV on average (10% of the gap), and by up to 0.67. DD-r²SCAN's missed by 0.13, HISS's by 0.18 and r²SCAN's by 0.28. Differences within a host missed by 0.14 eV, which is 90% of their mean size, though those over 0.2 eV had the right sign in 93% of pairs. The only three in oxides (Ga₂O₃ and ZnO) were all about 0.4 eV too shallow (34 to 71% of their depth). HSE06's gaps of GaN and AlN are 8% too narrow, and the other hybrids' 5 to 16% too wide. Oxides' gaps may be further off.", "relaxation_energies": "Missed. 20 were too large by 0.17 eV on average (53% of the measured mean), as an offset and not a factor, and the other hybrids' were larger still. In GaN about 0.07 eV of that comes from how the measured ones are defined. Changes within a host were good to 28%, and those over 0.1 eV had the right sign in 96% of pairs. Ten phonon energies were 37% too low, largely as they leave out the ions beyond the cell.", "light": "Missed. All 16 energies were too low, by 0.45 eV on average (17%; DD-r²SCAN's missed by 12% and HISS's by 11%) and by up to 1.3 in ZnO, though changes over 0.2 eV within a host all had the right sign. Ten widths in GaN were within 11% on average, but their order was unreliable.", "cross_sections": "Missed badly. 30 of 44 got a value. The 16 that release under three times their relaxation energy were off by a median factor of 10, and by up to 10⁵. The other 14 were off by a median factor of about 6,000, and by up to 10¹⁰ or more, nearly all too low, as were all 7 at attractive centres.", "barriers": "Missed. The cross-sections' own had a value for only 11, which missed by 0.02 eV on average, or as much as their size. Of the 16 classical barriers on the curves, 8 were under 0.1 eV, and the rest were 0.12 to 2.3 eV. So a high barrier or a small cross-section here doesn't show that the real capture is slow."}, "known_error": "A random sample, of 69 levels of 25 defects, was repeated in HSE06 in a cell about twice as large, at one k-point. In gaps over 2 eV the levels moved by 0.3% of the gap on average, the relaxation energies by 1.5% of their mean and the barriers by 5% of theirs. In narrower gaps those were 1.3%, 7% and 27%, the last mostly in a few cases. Cross-sections typically moved under twofold, but at worst by over 10⁵ (in Ge). By the later, fuller set of those repeats, about one in nine distances between the minima, and one in seven Huang–Rhys factors, moved by 10% or more. Searching 26 crossings in all coordinates changed their barriers by about 20% of their mean, and lowered 5 by over 0.1 eV. In a small cell, VASP's HSE06 repeated 172 sums of the two relaxation energies to 0.3% of their mean in the wider gaps, and to 0.5% in the narrower. In one more it ended in another electronic state, and was 55% higher. A barrier that rests on an extended curve is rough. Searching 61 defects again, with three times the random moves, found a lower state at 7 of their 183 stable charges (4%).", "definitions": "Q is the mass-weighted distance along the straight line from the higher charge's minimum (x = 0) to the lower's (x = 1). A charge's relaxation energy is its energy at the other's structure above its own minimum. Its phonon energy is from the cell's curvature along Q about that minimum, and its Huang–Rhys factor counts the phonons in its relaxation. A barrier on the curves is the least classical energy at which the two states meet, with the carrier at its band's edge. Tunnelling or a crossing off the line can make a real activation energy far lower, and a repulsive centre's field adds to it. Marcus's is (released − λ)²/4λ, for the mean relaxation energy λ, where the two are within twofold. A capture is inverted if it releases more than the final charge's relaxation energy. Light's energies are vertical ones, between the level and that band's edge. They're given where they lie in the gap and both charges keep the carrier on the defect, and don't show that it glows. A width is at half height, for a Gaussian. It takes one vibration along the line for all those in the cell, and so is narrower than they would give wherever soft and stiff ones both take part. A cross-section is for direct capture by many phonons alone, into one final structure, and is the coefficient over √(3kT/m), with the density-of-states mass. It leaves out capture through excited or hydrogen-like states, other vibrations, Auger capture and light, so a real one can be far larger. The carrier is taken to be in its band, though many oxides trap holes by themselves. A host's atom between the sites, with an empty site beside it, has sometimes just swung aside by about 1 Å, with its bonds whole. A small v is a vacancy.", "notes_with_values_in_HSE06_unless_they_name_another_method": ["Some of these results are doubtful; see the notes after them."], "band_gap_eV": {"HSE06": 3.21, "DD-r²SCAN": 3.69, "HISS": 4.06, "r²SCAN": 2.36}, "level_above_valence_band_eV": {"HSE06": 1.07, "DD-r²SCAN": 1.39, "HISS": 1.6, "r²SCAN": 0.44}, "distance_between_the_minima_u½Å": {"HSE06": 1.77, "DD-r²SCAN": 1.84, "HISS": 1.92, "r²SCAN": 1.26}, "longest_move_of_an_atom_Å": {"HSE06": 0.17, "DD-r²SCAN": 0.17, "HISS": 0.16, "r²SCAN": 0.08}, "part_of_each_relaxation_energy_from_ions_beyond_the_cell_eV": 0.14, "states": [{"charge": 0, "net_spin_μB": 2, "structure_in_HSE06": "One Zn lies on a 4-fold site of Ga, with 4 N at 1.98 to 2.04 Å. A 4-fold site of Ga is empty, 3.19 Å from the Zn.", "relaxation_energy_eV": {"HSE06": 0.53, "DD-r²SCAN": 0.6, "HISS": 0.71, "r²SCAN": 0.31}, "phonon_energy_meV": {"HSE06": 33, "DD-r²SCAN": 34, "HISS": 36, "r²SCAN": 30}, "Huang_Rhys_factor": {"HSE06": 13.0, "DD-r²SCAN": 15.0, "HISS": 18.0, "r²SCAN": 7.1}}, {"charge": -1, "net_spin_μB": 3, "structure_in_HSE06": "One Zn lies on a 4-fold site of Ga, with 4 N at 1.97 to 2.04 Å. A 4-fold site of Ga is empty, 3.19 Å from the Zn.", "relaxation_energy_eV": {"r²SCAN": 0.32}, "phonon_energy_meV": {"HSE06": 30, "DD-r²SCAN": 32, "HISS": 36, "r²SCAN": 31}, "Huang_Rhys_factor": {"HSE06": 10.0, "DD-r²SCAN": 12.0, "HISS": 16.0, "r²SCAN": 7.3}}], "electron_capture": {"reaction": "Zn_Ga–v_Ga(0) + e⁻ → Zn_Ga–v_Ga(-1)", "centre": "neutral", "energy_released_eV": {"HSE06": 2.14, "DD-r²SCAN": 2.3, "HISS": 2.46, "r²SCAN": 1.92}, "barrier_rests_on_an_extended_curve_in": "HSE06, DD-r²SCAN and HISS", "barrier_on_the_curves_eV": {"HSE06": "0.9 to 2.1, by whether the extension is straight or follows the carrier's eigenvalue, whose 0.9 is usually the nearer", "DD-r²SCAN": "1.0 to 1.9, by whether the extension is straight or follows the carrier's eigenvalue, whose 1.0 is usually the nearer", "HISS": "1.0 to 1.2, by whether the extension is straight or follows the carrier's eigenvalue, whose 1.0 is usually the nearer"}, "Marcus's_barrier_eV": {"HSE06": 1.48, "DD-r²SCAN": 1.47, "HISS": 1.15, "r²SCAN": 2.06}, "emitted_light_eV": {"HSE06": 1.73, "DD-r²SCAN": 1.83, "HISS": 1.8, "r²SCAN": 1.61}, "its_width_at_0_K_eV": {"r²SCAN": 0.32}, "absorbed_light_that_frees_the_carrier_eV": {"HSE06": 2.67, "DD-r²SCAN": 2.9, "HISS": 3.17, "r²SCAN": 2.23}, "no_cross_section": "No usable electron–phonon coupling was obtained."}, "hole_capture": {"reaction": "Zn_Ga–v_Ga(-1) + h⁺ → Zn_Ga–v_Ga(0)", "centre": "attractive", "energy_released_eV": {"HSE06": 1.07, "DD-r²SCAN": 1.39, "HISS": 1.6, "r²SCAN": 0.44}, "barrier_rests_on_an_extended_curve_in": "HSE06, DD-r²SCAN, HISS and r²SCAN", "barrier_on_the_curves_eV": {"r²SCAN": 0.01}, "Marcus's_barrier_eV": {"HSE06": 0.2, "DD-r²SCAN": 0.34, "HISS": 0.31, "r²SCAN": 0.01}, "emitted_light_eV": {"HSE06": 0.54, "DD-r²SCAN": 0.79, "HISS": 0.89, "r²SCAN": 0.13}, "its_width_at_0_K_eV": {"HSE06": 0.38, "DD-r²SCAN": 0.4, "HISS": 0.43}, "absorbed_light_that_frees_the_carrier_eV": {"HSE06": 1.48, "DD-r²SCAN": 1.86, "HISS": 2.26, "r²SCAN": 0.76}, "no_cross_section": "No usable electron–phonon coupling was obtained."}, "agreement_between_methods": {"the_level_lies": {"in the gap's lower half": "HSE06, DD-r²SCAN, HISS and r²SCAN"}, "the_electron's_capture_is": {"inverted": "HSE06, DD-r²SCAN, HISS and r²SCAN"}, "the_hole's_capture_is": {"inverted": "HSE06, DD-r²SCAN, HISS and r²SCAN"}, "range_of_λ_among_the_hybrids_as_percent_of_its_mean": 38}, "atoms_in_HSE06": {"orbital_that_takes_the_carrier": "By Löwdin's projections at x = 0.5 and one k-point, which can make like atoms differ, it has 78% on N5 (mostly p), and 3% on the half of the atoms that is furthest from the defect.", "bonds_and_near_distances_that_change_most_Å_from_0_to_-1": ["N5–N6 3.606 → 3.452", "N7–N5 3.623 → 3.478", "N1–N5 3.533 → 3.403", "Ga1–N5 1.946 → 1.884", "Ga3–N5 1.936 → 1.879", "N5–Ga2 1.937 → 1.881", "N9–Ga2 1.946 → 1.979", "Ga3–N10 1.943 → 1.975", "Ga1–N8 1.937 → 1.968"], "shortest_distances_between_a_vacancy's_neighbours_Å": ["N–N 3.53 → 3.40 (3.18 in the perfect crystal)", "N–N 3.61 → 3.45 (3.18 in the perfect crystal)", "N–N 3.55 → 3.54 (3.18 in the perfect crystal)", "N–N 3.62 → 3.48 (3.18 in the perfect crystal)", "N–N 3.61 → 3.60 (3.18 in the perfect crystal)", "N–N 3.63 → 3.61 (3.18 in the perfect crystal)"], "columns": "atom | place at x = 0, in Å from the defect's middle | move to x = 1, in Å | moments at x = 0 and 1, in μB | Bader charges likewise", "nearest_atoms": ["Zn1 | -0.82 0.47 1.29 | 0.00 0.00 0.00 | 0.04 0.03 | 1.14 1.14", "N1 | 0.87 -0.50 0.88 | -0.01 0.00 0.01 | 0.76 0.74 | -1.21 -1.22", "N2 | -2.44 -0.51 0.65 | 0.00 0.00 0.00 | 0.00 0.00 | -1.67 -1.67", "N3 | -0.78 2.38 0.65 | 0.00 0.00 0.00 | 0.00 0.00 | -1.67 -1.67", "N4 | -0.78 0.45 3.33 | 0.00 0.00 0.00 | 0.04 0.04 | -1.66 -1.66", "N5 | 2.62 0.56 -2.00 | -0.14 -0.08 0.06 | -0.75 0.18 | -1.21 -1.59", "N6 | 0.82 -2.56 -2.01 | 0.00 0.02 0.00 | 0.77 0.72 | -1.21 -1.25", "N7 | -1.01 0.58 -2.01 | 0.01 -0.01 0.00 | 0.77 0.74 | -1.21 -1.23", "Ga1 | 2.41 0.45 -3.93 | -0.01 0.00 0.11 | -0.03 0.01 | 1.70 1.68", "Ga3 | 4.05 -0.51 -1.26 | -0.08 0.05 -0.03 | -0.02 0.01 | 1.69 1.69", "N8 | 2.40 2.29 -4.53 | 0.00 -0.01 0.01 | -0.01 0.00 | -1.69 -1.69", "N9 | 4.00 3.21 -1.92 | 0.00 0.01 0.01 | -0.04 0.01 | -1.68 -1.69", "N10 | 5.60 0.45 -1.93 | 0.01 -0.01 0.01 | -0.04 0.01 | -1.68 -1.69"]}, "curves_in_HSE06": {"columns": "x | Q in u½Å | the cell's energy in eV above its own minimum, of Zn_Ga–v_Ga(0) | of Zn_Ga–v_Ga(-1). Brackets mark a point that the curve leaves out, as one charge's electrons are changing their state there or before it, and a dash one that wasn't obtained.", "points": ["-2.59 | -4.57 | 2.588 | (3.449)", "-1.88 | -3.33 | 1.393 | (2.134)", "-1.23 | -2.17 | 0.597 | (1.214)", "-0.59 | -1.05 | 0.141 | (0.611)", "0.00 | 0.00 | 0.000 | (0.263)", "0.25 | 0.44 | 0.025 | 0.159", "0.50 | 0.88 | 0.099 | 0.076", "0.75 | 1.33 | 0.221 | 0.020", "1.00 | 1.77 | 0.389 | 0.000", "1.67 | 2.95 | (1.010) | 0.163", "2.27 | 4.01 | (1.502) | 0.611", "2.90 | 5.12 | – | 1.403", "3.56 | 6.30 | – | 2.599"]}, "host_crystal": {"primitive_cell_Å": ["3.1839 0.0000 0.0000", "-1.5920 2.7574 0.0000", "0.0000 0.0000 5.1846"], "supercell_matrix": [[3, -1, 1], [-2, -3, 2], [1, -2, -2]], "nearest_image_Å": 12.6, "means_over_directions_in_r²SCAN": {"optical_permittivity": 5.43, "static_permittivity": 9.95, "mean_longitudinal_optical_phonon_meV": 91}, "masses_of_one_band_and_valley_in_HSE06": {"electron": {"density_of_states": 0.2, "harmonic_mean": 0.2}, "hole": {"density_of_states": 1.4, "harmonic_mean": 0.51}}}, "notes_on_the_results": {"notes_with_values_in_HSE06_unless_they_name_another_method": ["This Zn_Ga–v_Ga(0) lies 0.39 eV above the lowest that was found at that charge, which has a net spin of 0 μB against this one's 2. The level between the two charges' lowest states is at 1.46 eV from the valence band's edge.", "The search for starts, in HSE06 or r²SCAN, met a state a little under its own lowest Zn_Ga–v_Ga(0), at this charge or another, in which the host had rearranged further or another defect had formed. That state wasn't taken as a start.", "Zn_Ga–v_Ga(0) has opposed moments, and may be a broken-symmetry stand-in for its true spin state.", "In the search for starts Zn_Ga–v_Ga(-1) had another spin within 0.1 eV, so its spin is undecided.", "One carrier changes the net spin by only 1 μB, so no single capture joins the two charges' lowest states.", "In HSE06, DD-r²SCAN and HISS Zn_Ga–v_Ga(-1) changes its electronic state on the way to the conduction band, probably as its remaining hole hops to the carrier's atom. Its curve is extended from before that change.", "In HISS the curves leave out one or more points at or between the minima, from where the energy or slope breaks from their trend, so barriers beyond that are less sure."]}, "run_times": ["HSE06 relaxation and search for lower electronic states in our DFT code, 4 runs (155 atoms): 20 to 26 s each on one H100.", "HSE06 in our DFT code: both charges' relaxations, the points of both curves, and the searches for lower electronic states (155 atoms): 210 s on one H100.", "HSE06 relaxation of the perfect supercell, and band edges in the primitive cell, in our DFT code (156 atoms): 19 s on one H200.", "HSE06 electron–phonon couplings with the band edges in our DFT code (155 atoms): 160 s on one H100.", "DD-r²SCAN in our DFT code: both charges' relaxations, the points of both curves, and the searches for lower electronic states (155 atoms): 274 s on one H100.", "DD-r²SCAN relaxation of the perfect supercell, and band edges in the primitive cell, in our DFT code (156 atoms): 17 s on one H200.", "HISS in our DFT code: both charges' relaxations, the points of both curves, and the searches for lower electronic states (155 atoms): 290 s on one H100.", "HISS relaxation of the perfect supercell, and band edges in the primitive cell, in our DFT code (156 atoms): 28 s on one H200.", "r²SCAN in our DFT code: both charges' relaxations, the points of both curves, and the searches for lower electronic states (155 atoms): 1,027 s on 32 vCPUs (AMD EPYC 9755).", "r²SCAN relaxation of the perfect supercell, and band edges in the primitive cell, in our DFT code (156 atoms): 12 s on one H200."]}